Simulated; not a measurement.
{"formula": "Ba2CoRhO6", "space_group": "I4/mmm", "property": "magnetic ground state among collinear orders", "method": {"name": "r²SCAN+U (U = 2.3 eV on Co)", "program": "dft", "known_error": "On oxides and halides with a U in our tests, it told rightly whether a magnet has a net moment or is an antiferromagnet in 158 of 184, missed measured ordered moments by 0.3 μB on average, and gave an order to 10 of 11 that really have none. Its competing phases and elements may have used any of our builds. Put on one zero, their energies agreed within 0.13 meV per atom in nine of ten, but about one magnetic run in fifty ended in another state."}, "notes": ["The moments are spins alone, and a site's is that within a sphere whose radius is about 0.4 of its atom's shortest bond. That holds only a third to three quarters of a 4d or 5d ion's spin.", "A label such as O1 counts that element's sites, in the structure's order."], "caution": "Some of these results are doubtful; see the notes after them.", "values": {"magnetic_order": "ferromagnetic", "kind_of_order_is_decided_in_this_method": false, "net_moment_μB_per_formula_unit": 6.0, "magnetisation_T": 0.54, "site_moments_μB": {"Co": 2.85, "Rh": 1.02, "O1": 0.28, "O2": 0.25}, "spin_polarisation_at_fermi_level_percent": -100, "whole_band_gap_of_the_insulating_spin_eV": 1.7, "list_of_orders": [{"order": "parallel spins", "energy_meV_per_magnetic_atom": 0}, {"order": "spins opposed in none of the Co–Rh pairs at 3.90 Å and 1/4 at 4.06 Å", "energy_meV_per_magnetic_atom": 11.9}, {"order": "spins opposed in half of the Co–Rh pairs at 3.90 Å and half at 4.06 Å", "energy_meV_per_magnetic_atom": 49}, {"order": "spins opposed in none of the Co–Rh pairs at 3.90 Å and half at 4.06 Å", "energy_meV_per_magnetic_atom": 61}]}, "structure": {"cell": {"a": 5.738, "c": 7.797}, "sites": [["Ba", "4d", 0, 0.5, 0.25], ["Co", "2a", 0, 0, 0], ["Rh", "2b", 0, 0, 0.5], ["O", "4e", 0, 0, 0.2438], ["O", "8h", 0.2586, 0.2586, 0]], "relaxed_in": "r²SCAN+U (U = 2.3 eV on Co)", "starting_structure": "a calculated one from the Alexandria database"}, "ground_state": {"method": "r²SCAN+U", "program": "dft", "energy_above_hull_meV_per_atom": 29}, "notes_on_the_results": {"notes": ["By their coarse meshes of k-points, the list's energies can be several meV off.", "The polarisation is averaged over about 0.1 eV, and is negative since it favours the minority spin.", "The pairs that O bridges at over 140° are Co–O–Rh at 3.90 Å (180°) and 4.06 Å (180°).", "This is the lowest state found from nine collinear starts. The list's distances and energies, per Co or Rh atom, are from rougher runs with fewer k-points, on the structure relaxed from parallel spins. With the two compared states relaxed and with the full k-points, the best other state lies 10.2 meV per Co or Rh atom higher. The best other state turns over less often than the simplest orders do, as with two layers up and two down, or unevenly, as with one spin in four. Against parallel spins, the lowest of the simplest lies at +43 meV per Co or Rh atom with the full k-points. The list leaves out further states, from +85 up.", "The Co and Rh ions lie on a symmetry axis and, by a rough count from the net moment, may have their d level partly filled, and no run started from a Jahn–Teller distortion that alternates from ion to ion. So r²SCAN+U could have missed a gap that needs such a distortion, or an order of the orbitals or charges.", "The electrons with a U may settle in several states, and this is the lowest that a search found in this cell.", "It is a half-metal, with its gap in the majority spin.", "The crystal comes out as a metal with its U, which suits insulators: a U favours moments, and an order of charges or orbitals that would open a gap can be missed.", "The ground state leaves out spin–orbit coupling, which is strong on Rh, and can change or remove the moments, and with them the order and any gap."]}}